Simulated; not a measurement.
{"film": "CoSi2", "face": "CoSi₂(111)", "precursor": "Co(iPr-dad)2", "co_reactants": ["SiH3Cl"], "abbreviations": {"iPr-dad": "1,4-diisopropyl-1,4-diazabutadiene, C8H16N2"}, "about": "A calculated cycle of thermal atomic layer deposition (ALD), in growth on one face of the film itself, so it says nothing of nucleation on another material. Its values are calculated, and use a measurement only where they say so. The precursor and the process may never have been tried, and volatility wasn't calculated. * marks an adsorbed species, (g) a gas and (s) a solid. Formulas show which atoms are joined, and no multiple bonds.", "caveat": "In rev-vdW-DF2's tests of this slab with Cl, CO and an adatom, a finer k-mesh than the energies' moved an energy of adsorption by up to 0.02 eV (1.6%), a wider cell (where the site was the same) by 0.01 eV (1.2%), and more held layers by 0.09 eV (7.5%), where the percentages are of those energies' mean size.", "series": ["Thermal ALD on CoSi₂(111) with SiH3Cl, in which the metal's precursor changes", "Thermal ALD on CoSi₂(111) from Co(iPr-dad)2, in which the co-reactant changes", "Thermal ALD from Co(iPr-dad)2 and SiH3Cl, in which the film or its face changes"], "conditions": "Co(iPr-dad)2 at 10 Pa for 2 s, then SiH3Cl at 100 Pa for 10 s, each followed by 5 s in vacuum.", "method": {"slab": "The slab was cut from the crystal at rev-vdW-DF2's lattice (a = 5.349 Å), and is 10.7 Å thick, with its lowest 50% of atoms held and Si outermost. In rev-vdW-DF2 it had the lowest surface energy of 18 endings of 9 low-index faces that aren't polar, each in its smallest cell, at chemical potentials midway between those of the film's equilibria with its two neighbouring solids.", "dft": "Plane-wave PAW DFT in our DFT code. Each adsorbed fragment and each step was calculated alone on a slab about 11 to 14 Å wide. Learned potentials proposed poses and paths, and rev-vdW-DF2 gave the structures and the adsorbates' harmonic vibrations. r²SCAN+rVV10, optB88-vdW and RPBE are single points on those. optB88-vdW is close kin to rev-vdW-DF2, so their agreement shows little. RPBE has no dispersion, and can leave a molecule unbound on those structures, which acts as a false barrier to its landing, so its kinetics means little for bulky precursors.", "network": "The steps were listed by rule: the loss of each ligand, the scissions of small fragments, chosen transfers of H and of ligands, and the ways to volatile products. A step outside that list may be faster. A metal complex or silane that any of our cycles doses is taken only in the pose in which it lands, even where a step makes it on the face. Some have a form that is lower by 0.2 to about 2 eV, so such a step can be far too slow. A larger ligand breaks down only by the one or two routes that a rough search with the learned potential PET-MAD found easiest, and takes H in one order. That choice matters: for one Ru precursor, adding other cycles' carbon fragments cut the growth 7 to 600 times, and the precursor's own deposition thousands of times.", "rates": "Harmonic transition-state theory, on the adsorbates' own modes less a saddle's lowest, with those under 50 cm⁻¹ raised to that, and ideal gases with their full entropy. There's no tunnelling, and equivalent paths count once. Diffusion and a molecule's landing in its adsorbed state are assumed to have no barrier. An atom joins or leaves a solid, with no barrier, as a bare adatom. On a flat face a lone one usually lies well above the solid, so the last ligand may leave more easily at a real step or island. A metal atom can also do so with one of the face's O, as at a kink, and in a further run with one halogen. Either can give etching, which may or may not be real. Where DFT's layers of a compound film's own elements, or of Al or Zn, gather into islands, atoms also pass straight between those and the solids, which can speed etching as well as growth, though a step's values are a lone adatom's. Other atoms first have to leave theirs.", "simulation": "Our own mean-field rate equations, with 15 sites a nm² and nothing fitted to measurements, ran from the clean face for up to 100 cycles. Residues can go on building up for thousands, so even a growth that isn't marked as still changing may later fall, or stop. By-products never return, one with a metal, Si or B but no C or H leaves no faster than its vapour pressure in that functional allows (where it isn't also a reactant, and the calculated solids and 100 Pa of O2 can make it up; RPBE's is often many powers of ten above the others', and can give false etching), and the face keeps its structure. In a cycle, residues stay on top and block the face, and a solid that their chemical potentials favour is only noted. The precursor was also run by itself, on the steps that all its cycles on this face share, and once more with its metal's carbides, nitrides, oxides and phosphides free to grow and one atomic layer of the film within reach. Any carbon of its own can also become graphite, with no barrier, in a third such run, and in no other. In those three its own O, and its N except on a nitride, are crowded as its other fragments are. No other solid has a surface of its own, so the model can miss the growth of an oxide that ends a real window. The cycles ended sooner only where they repeated exactly, or were very slow to integrate. Any others are marked as still changing if their deposit varied by over 5% plus 0.005 atoms a nm² in the last 30, unless they swing. A swing's mean can depend on the time steps. The metal and each calculated compound of the film's two elements can grow, with no barrier to nucleation or to mixing, though a bare metal atom reaches a compound only through its pure solid, and one atomic layer of the earlier film can react in each cycle, or in the whole of a reactant's run by itself. Many windows rest on that depth. Si or B that nothing takes up stays adsorbed, so its dose limits itself by assumption. Bare foreign adatoms that are under 1e-20 a site name no solid, unless the face also holds islands of them, or bare carbon chains.", "crowding": "A fragment's binding weakens as in DFT's layers of it, or of one with the same two or more atoms other than H, and steeply beyond the densest, which a small cell can make too sharp for a large ligand. Any other, and NH3, is raised by the layer's spreading pressure times its van der Waals footprint, and if it's volatile by at most its binding. Any attraction in DFT's layers is left out, unless single atoms gather into islands. A gas with a calculated vapour pressure counts as volatile above 1e-4 Pa, a sharp switch that can itself start or stop the growth. Only this cycle's own layers lend their curves, so another cycle on this face may crowd the same fragment differently. A molecule that may lie on top of the layer takes almost no room, so one that evaporates slowly can pile up past a layer. A metal complex's saddle is raised as its reactants are, and any other by the mean of its two sides. There are no hydrogen bonds between unlike species, so NH3 and H2O are hindered too much. In 5678 of our rev-vdW-DF2 calculations of a fragment or a saddle in a layer of another, made after this rule was chosen, the mean rise was 0.52 eV, and 0.80 eV by this rule, whose mean error was 0.50 eV (77% of the rises' mean size). 40% of those layers were of O, CO, Cl or F, and 75% on pure metals. A full layer can jam, since a step's products need their whole size in it, which can give a false lack of growth. Growth can be very sensitive to those sizes: making one residue 7% smaller cut one cycle's a hundredfold, and giving fragments that differ only in H their own sizes, in place of one, moved some onsets by over 200 K, in several functionals alike. The model also assumes that H crowds only H, that bare metal atoms crowd only each other, that a co-reactant's own O, N, halogen, Si, B, Al or Zn species crowd only each other (but for O beside a halide or oxide precursor), and that all the rest crowd each other. In DFT's layers those groups do crowd each other. The assumption stands in for a real layer's defects and for reactions on top of it, so the groups' amounts can add up to more than a real face holds. One further run has a single group. Where a layer was calculated in two cells, and its lone fragment binds more strongly in the wider one than in the narrower, that gain is left out, as is any smaller repulsion."}, "checks_against_measurements": ["This model missed our pass mark against published processes (70% of each outcome right, and temperatures within 50 K, better than guessing their median and 75% in order). So did an earlier version, whose cases guided its changes. It ran at its own doses, on flat faces, and is fitted to no case, but wasn't built blind to any. Growth counted, self-limited or not, at any temperature that the paper tried, unless one foreign solid stayed favoured. The figures are rev-vdW-DF2's. Its new cases are too few for a pass. Of 6 processes that grew the metal, it grew it in 3, but all of those are just old cases with one more dose. In 6 that grew an oxide or a nitride, it grew no metal, but nothing else either. For 7 precursors, its temperatures of decomposition were a mean 219 K from the published ones (42% of the absolute temperature; +162 K with its sign), or 120 K (23%; +40 K) if their carbon can become graphite, against 85 K for guessing their median. Many of the published ones are only upper bounds, and one is disputed. On the old cases, which are no test of the changes, it grew the metal in 19 of the 24 that did (RPBE in 4, and rev-vdW-DF2 in 2 if every adsorbate crowds every other), and wrongly in 3 of the 11 that didn't. It was off by 78 K (16%; +58 K) in 18 lowest reported temperatures of growth, against 47 K for guessing, and by 267 K (50%; +255 K) in 8 of decomposition, or 126 K (24%; +37 K) with graphite, against 86 K. Temperatures outside 50 to 650 °C count as those ends, and without graphite 9 of the 15 precursors didn't decompose below 650 °C. Most of the processes that grew the metal burn the ligands of Ru, Rh or Ir, and none confirms the model's growth from a chloride, or of a silicide or an aluminide.", "Against the tabulated enthalpies of 26 whole reactions of 12 precursors (halides, carbonyls and RuO₄), for each molecule of precursor, the mean absolute error was 1.57 eV (47% of the mean size) in rev-vdW-DF2, 1.59 (47%) in r²SCAN+rVV10, 1.94 (57%) in optB88-vdW and 1.76 (52%) in RPBE. Every one was too far uphill in every method, so the methods' spread doesn't show this error. VASP repeated three of them in all but RPBE, and was a further 0.05 to 0.36 eV uphill (2% to 13% of the error). In rev-vdW-DF2, 93 differences between them of over 0.3 eV (5.1 on average) were 15% off, and 95% had the right sign. So rev-vdW-DF2 missed our pass mark (0.5 eV and 15%). For 3 that burn two precursors' ligands, the mean absolute error was 5.53 eV (8.9% of the mean size) in rev-vdW-DF2, 4.46 (7.1%) in r²SCAN+rVV10, 5.67 (9.1%) in optB88-vdW and 4.88 (7.8%) in RPBE. So rev-vdW-DF2 missed our pass mark (the same).", "Against 15 barriers of small molecules on Ru, Rh, Ir and NiAl, derived from measurements (three are those of functionals that match molecular beams, one of them RPBE), the mean absolute error was 0.41 eV (46% of the mean size) in rev-vdW-DF2, 0.50 (55%) in r²SCAN+rVV10, 0.35 (39%) in optB88-vdW and 0.16 (18%) in RPBE. On average rev-vdW-DF2 put the 7 from the gas 0.56 eV (77%) too low, the 5 splittings on the surface 0.29 eV (31%) too low and the 3 recombinations 0.28 eV (22%) too high. In rev-vdW-DF2, 29 differences between them of over 0.2 eV (0.87 on average) were 58% off, and 86% had the right sign. So rev-vdW-DF2 missed our pass mark (0.2 eV and 25%, with differences under 50% off and 85% right in sign). RPBE met it. Trends between faces are barely tested. No measured case had a halogen, a precursor or a large ligand, or was on Mo or a silicide.", "Against 9 binding energies of H, O and small molecules on Ru, Rh and Ir, derived from measurements, the mean absolute error was 0.33 eV (29% of the mean size) in rev-vdW-DF2, 0.49 (43%) in r²SCAN+rVV10, 0.33 (29%) in optB88-vdW and 0.29 (25%) in RPBE. In rev-vdW-DF2, all of them were too strong. RPBE's error is mostly that of NH₃ and two alkanes, which it binds too weakly or not at all. In rev-vdW-DF2, 7 differences between them of over 0.2 eV (0.61 on average) were 25% off, and 100% had the right sign. So rev-vdW-DF2 missed our pass mark (0.2 eV and 25%, with differences under 50% off and 85% right in sign). Trends between faces are barely tested. No measured case had a halogen, a precursor or a large ligand, or was on Mo or a compound."], "this_network": {"fragments": 99, "steps": {"with a saddle": 132, "with an estimated top": 1, "dropped, since a fragment of theirs falls apart by itself": 1, "left out for want of a value": 1}, "layers": 18, "left_out": ["Co(CH3CH(CH3)NCHCNCH(CH3)CH3)* → Co* + CH3CH(CH3)NCHCNCH(CH3)CH3*"]}, "how_steps_are_given": "Each functional's list is the reaction energy and the barrier (electronic, in eV), and log10 of the rate constant per second at 200, 300 and 400 °C. All are for the bare face, and count from reactants that lie apart, so crowding changes them. A rate is the constant times each reactant's coverage, and a landing's is for one site at its dose's pressure. The bonds and the prefactor are rev-vdW-DF2's, and the prefactor goes with the electronic barrier at 300 °C. The lists of fastest steps rank only scissions, chosen transfers and desorption, and not additions or most other reverse steps, which may be faster.", "cycle": {"simulation": "rev-vdW-DF2's at 400 °C", "outcome": "no growth of CoSi2, with solid Si3N4 favoured", "route": "A closed route for one unit of film, which doesn't run at any useful rate. It's pieced together from the commonest steps in any of that simulation's cycles, with a preference for taking up a co-reactant and for ordinary by-products.", "net": {"reaction": "Co(iPr-dad)2(g) + 2 SiH3Cl(g) → CoSi2(s) + 2 iPr-dad(g) + 2 H2(g) + 2 HCl(g)", "electronic energy, and free energy at 200, 300 and 400 °C with each gas at 1 bar, in eV": {"rev-vdW-DF2": [0.28, -1.79, -2.18, -2.58], "r²SCAN+rVV10": [0.9, -1.16, -1.56, -1.96], "optB88-vdW": [0.84, -1.22, -1.62, -2.02], "RPBE": [-0.32, -2.38, -2.78, -3.17]}, "agreement": "The functionals agree on the sign at 300 °C, where they differ by up to 1.22 eV, or 60% of its mean size.", "by_other_methods": {"about": "Enthalpy at 298 K, partly from measurement. The gases and the solid's free atoms are in each method, in Gaussians, with rev-vdW-DF2's vibrations. The atoms condense by their elements' measured enthalpies of sublimation (CRC Handbook, 2000), and a compound forms from its elements in rev-vdW-DF2. It has no spin–orbit coupling, whose lowering of a heavy atom would put deposition further downhill. No rate or simulation uses it. Against the tabulated enthalpies of 12 reductions of gaseous halides and oxides by H₂, the mean absolute error was 0.46 eV (20% of the mean size) in ωB97M-V, 0.55 (23%) in ωB97M(2) and 0.35 (15%) in CCSD(T). So ωB97M-V missed our pass mark (0.5 eV and 15%). On the 26 reactions by which the slabs' methods were checked, the mean absolute error was 0.72 eV (21% of the mean size) in ωB97M-V, 0.85 (25%) in ωB97M(2) and 0.32 (9.4%) in CCSD(T). On the 3 that burn ligands, the mean absolute error was 1.68 eV (2.7% of the mean size) in ωB97M-V, 1.68 (2.7%) in ωB97M(2) and 0.32 (2.1%) in CCSD(T) (on the 1 that gave a value). No scored case had Rh or Ir. The double hybrid ωB97M(2) can break down on Ni and Co complexes: it gives 4.0 eV for Ni(CO)4 → Ni + 4 CO, over twice CCSD(T)'s 1.9. No scored case had Co.", "enthalpy_at_25_°C_eV": {"ωB97M-V": 0.22, "ωB97M(2)": 0.35}}}, "doses": [{"dose": "Co(iPr-dad)2", "sum": "Co(iPr-dad)2(g) + 2 Si* → CoSi2(s) + 2 iPr-dad(g)", "steps": [{"step": "Co(iPr-dad)2(g) → Co(iPr-dad)2*", "rev-vdW-DF2": [-1.5, 0.0, 3.6, 3.6, 3.6], "r²SCAN+rVV10": [-1.44, 0.0, 3.6, 3.6, 3.6], "optB88-vdW": [-1.7, 0.0, 3.6, 3.6, 3.6], "RPBE": [0.4, 0.4, -9.0, -8.0, -7.3]}, {"step": "Co(iPr-dad)2* → Co(iPr-dad)* + iPr-dad*", "note": "Its top is the highest of several saddles.", "rev-vdW-DF2": [-3.36, 0.62, 7.5, 8.6, 9.3], "r²SCAN+rVV10": [-3.72, 0.35, 10.3, 10.9, 11.3], "optB88-vdW": [-3.02, 0.59, 7.8, 8.8, 9.6], "RPBE": [-2.01, 0.52, 8.5, 9.4, 10.1], "bonds_at_the_saddle": "Co–N 2.94 Å", "log10_prefactor": 14.0}, {"step": "Co(iPr-dad)* → Co* + iPr-dad*", "note": "Its top is the highest of several saddles.", "rev-vdW-DF2": [0.09, 1.36, -1.6, 0.9, 2.6], "r²SCAN+rVV10": [-0.29, 1.67, -4.9, -1.8, 0.4], "optB88-vdW": [0.16, 1.29, -0.9, 1.5, 3.2], "RPBE": [0.28, 1.31, -1.0, 1.4, 3.1], "bonds_at_the_saddle": "Co–N 2.06 Å", "log10_prefactor": 12.9}, {"step": "iPr-dad* → iPr-dad(g)", "times": "2", "rev-vdW-DF2": [2.54, 2.54, -5.6, -1.1, 2.1], "r²SCAN+rVV10": [3.06, 3.06, -11.1, -5.6, -1.8], "optB88-vdW": [2.55, 2.55, -5.6, -1.1, 2.1], "RPBE": [0.26, 0.26, 13.0, 13.1, 13.1], "log10_prefactor": 21.3}, {"step": "Co* → Co(s)", "reaction_energy_eV": {"rev-vdW-DF2": 0.24, "r²SCAN+rVV10": 0.29, "optB88-vdW": 0.21, "RPBE": 0.38}}, {"step": "1/2 Co(s) + Si* → 1/2 CoSi2(s)", "times": "2", "reaction_energy_eV": {"rev-vdW-DF2": -0.63, "r²SCAN+rVV10": -0.51, "optB88-vdW": -0.66, "RPBE": -0.47}}]}, {"dose": "SiH3Cl", "sum": "2 SiH3Cl(g) → 2 H2(g) + 2 HCl(g) + 2 Si*", "steps": [{"step": "SiH3Cl(g) → SiH3Cl*", "times": "2", "rev-vdW-DF2": [-0.29, 0.0, 5.0, 5.0, 4.9], "r²SCAN+rVV10": [-0.29, 0.0, 5.0, 5.0, 4.9], "optB88-vdW": [-0.36, 0.0, 5.0, 5.0, 4.9], "RPBE": [0.14, 0.14, 1.0, 1.5, 1.9]}, {"step": "SiH3Cl* → SiH2Cl* + H*", "times": "2", "note": "Its top is the highest of several saddles.", "rev-vdW-DF2": [-1.05, 0.33, 9.4, 10.0, 10.4], "r²SCAN+rVV10": [-1.31, 0.24, 10.4, 10.8, 11.1], "optB88-vdW": [-0.88, 0.39, 8.8, 9.5, 10.0], "RPBE": [-0.82, 0.4, 8.7, 9.4, 9.9], "bonds_at_the_saddle": "Si–H 1.53 Å", "log10_prefactor": 12.9}, {"step": "SiH2Cl* → SiHCl* + H*", "times": "2", "rev-vdW-DF2": [-0.31, 0.2, 10.9, 11.2, 11.5], "r²SCAN+rVV10": [-0.51, 0.07, 12.3, 12.4, 12.5], "optB88-vdW": [-0.22, 0.26, 10.3, 10.7, 11.0], "RPBE": [-0.35, 0.18, 11.1, 11.4, 11.6], "bonds_at_the_saddle": "Si–H 2.10 Å", "log10_prefactor": 13.0}, {"step": "SiHCl* → SiCl* + H*", "times": "2", "rev-vdW-DF2": [-0.13, 0.88, 4.6, 6.2, 7.2], "r²SCAN+rVV10": [-0.38, 0.92, 4.3, 5.9, 7.0], "optB88-vdW": [0.04, 0.96, 3.9, 5.5, 6.7], "RPBE": [-0.29, 0.88, 4.7, 6.2, 7.3], "bonds_at_the_saddle": "Si–H 1.97 Å", "log10_prefactor": 13.9}, {"step": "SiCl* → Cl* + Si*", "times": "2", "rev-vdW-DF2": [0.26, 0.64, 6.3, 7.5, 8.3], "r²SCAN+rVV10": [0.38, 0.96, 2.9, 4.7, 6.0], "optB88-vdW": [0.25, 0.52, 7.6, 8.6, 9.2], "RPBE": [0.49, 0.93, 3.3, 5.0, 6.2], "bonds_at_the_saddle": "Si–Cl 3.12 Å", "log10_prefactor": 13.2}, {"step": "Cl* + H* → HCl*", "times": "2", "rev-vdW-DF2": [1.07, 1.29, 0.7, 3.0, 4.7], "r²SCAN+rVV10": [1.38, 1.6, -2.5, 0.3, 2.4], "optB88-vdW": [1.01, 1.28, 0.9, 3.1, 4.8], "RPBE": [0.81, 1.18, 1.9, 4.0, 5.5], "bonds_at_the_saddle": "Cl–H 1.49 Å", "log10_prefactor": 14.4}, {"step": "HCl* → HCl(g)", "times": "2", "rev-vdW-DF2": [0.22, 0.22, 12.0, 12.2, 12.4], "r²SCAN+rVV10": [0.22, 0.22, 12.0, 12.3, 12.4], "optB88-vdW": [0.25, 0.25, 11.6, 12.0, 12.2], "RPBE": [0.0, 0.0, 13.0, 13.1, 13.1], "log10_prefactor": 14.2}, {"step": "2 H* → H2*", "times": "2", "rev-vdW-DF2": [0.66, 1.22, 1.5, 3.9, 5.5], "r²SCAN+rVV10": [0.96, 1.37, -0.1, 2.6, 4.4], "optB88-vdW": [0.55, 1.17, 2.0, 4.3, 5.9], "RPBE": [0.55, 1.21, 1.6, 3.9, 5.6], "bonds_at_the_saddle": "H–H 0.77 Å", "log10_prefactor": 14.6}, {"step": "H2* → H2(g)", "times": "2", "rev-vdW-DF2": [0.05, 0.05, 11.2, 11.2, 11.1], "r²SCAN+rVV10": [0.04, 0.04, 11.3, 11.3, 11.2], "optB88-vdW": [0.06, 0.06, 11.1, 11.1, 11.0], "RPBE": [-0.01, 0.0, 11.9, 11.7, 11.6], "log10_prefactor": 11.6}]}]}, "competing_reactions": {"fastest_steps_of_each_reactant_and_ligand": {"Co(iPr-dad)2*": [{"step": "Co(iPr-dad)2* → Co(iPr-dad)* + iPr-dad*", "values": "as above"}, {"step": "Co(iPr-dad)2* → Co(iPr-dad)2(g)", "rev-vdW-DF2": [1.5, 1.5, 5.4, 8.0, 9.7], "r²SCAN+rVV10": [1.44, 1.44, 6.0, 8.5, 10.2], "optB88-vdW": [1.7, 1.7, 3.2, 6.2, 8.2], "RPBE": [-0.4, 0.0, 13.0, 13.1, 13.1], "log10_prefactor": 21.2}, {"step": "Co(iPr-dad)2* → Co(CH3CH(CH3)NCHCNCH(CH3)CH3)(iPr-dad)* + H*", "rev-vdW-DF2": [-2.63, 0.79, 6.0, 7.2, 8.1], "r²SCAN+rVV10": [-2.79, 0.85, 5.4, 6.7, 7.6], "optB88-vdW": [-2.33, 0.92, 4.7, 6.1, 7.1], "RPBE": [-1.15, 0.95, 4.4, 5.8, 6.9], "bonds_at_the_saddle": "C–H 1.47 Å", "log10_prefactor": 14.2}], "SiH3Cl*": [{"step": "SiH3Cl* → SiH3Cl(g)", "rev-vdW-DF2": [0.29, 0.29, 12.4, 12.7, 13.0], "r²SCAN+rVV10": [0.29, 0.29, 12.4, 12.7, 12.9], "optB88-vdW": [0.36, 0.36, 11.7, 12.1, 12.4], "RPBE": [-0.14, 0.0, 13.0, 13.1, 13.1], "log10_prefactor": 15.3}, {"step": "SiH3Cl* → SiH2Cl* + H*", "values": "as above"}, {"step": "SiH3Cl* → SiH3* + Cl*", "rev-vdW-DF2": [-0.78, 0.76, 4.1, 5.4, 6.4], "r²SCAN+rVV10": [-1.03, 0.8, 3.6, 5.1, 6.1], "optB88-vdW": [-0.62, 0.83, 3.3, 4.8, 5.8], "RPBE": [-0.46, 1.0, 1.5, 3.3, 4.6], "bonds_at_the_saddle": "Si–Cl 2.31 Å", "log10_prefactor": 12.1}], "iPr-dad*": [{"step": "iPr-dad* → CH3CH(CH3)NCHCNCH(CH3)CH3* + H*", "rev-vdW-DF2": [-0.13, 0.59, 9.5, 10.3, 10.9], "r²SCAN+rVV10": [-0.17, 0.65, 8.8, 9.7, 10.4], "optB88-vdW": [-0.1, 0.62, 9.1, 10.0, 10.6], "RPBE": [-0.49, 0.21, 13.0, 13.1, 13.1], "bonds_at_the_saddle": "C–H 1.57 Å", "log10_prefactor": 15.5}, {"step": "iPr-dad* → 2 CH3CH(CH3)NCH*", "rev-vdW-DF2": [-0.09, 0.94, 4.2, 5.9, 7.0], "r²SCAN+rVV10": [-0.11, 0.94, 4.3, 5.9, 7.1], "optB88-vdW": [-0.06, 1.02, 3.4, 5.2, 6.4], "RPBE": [-0.63, 0.78, 6.0, 7.3, 8.2], "bonds_at_the_saddle": "C–C 1.95 Å", "log10_prefactor": 14.1}, {"step": "iPr-dad* → iPr-dad(g)", "values": "as above"}]}, "the_precursor_alone": {"about": "One dose and purge of the precursor on the clean face at 400 °C, in rev-vdW-DF2's simulation.", "gases_given_off_less_taken_up_per_nm2": {"H2(g)": 4.7, "C2H2(g)": 2.3, "Co(iPr-dad)2(g)": -1.4, "CH3CN(g)": 1.4, "CH3CCH(g)": 0.68, "C2H4(g)": 0.67, "HCN(g)": 0.0071}, "left_on_each_nm2": {"Si*": 4.8, "Co(CH3CH(CH3)NCHCNCH(CH3)CH3)*": 1.4, "N*": 1.4, "C2*": 0.17}, "one_of_its_routes": "Co(iPr-dad)2(g) → Co(CH3CH(CH3)NCHCNCH(CH3)CH3)* + CH3CCH(g) + CH3CN(g) + 1/2 C2H4(g) + C2H2(g) + 3 H2(g) + N*", "steps": [{"step": "Co(iPr-dad)2(g) → Co(iPr-dad)2*", "values": "as above"}, {"step": "Co(iPr-dad)2* → Co(iPr-dad)* + iPr-dad*", "values": "as above"}, {"step": "Co(iPr-dad)* → Co(CH3CH(CH3)NCHCNCH(CH3)CH3)* + H*", "rev-vdW-DF2": [-0.28, 1.0, 4.3, 5.9, 7.0], "r²SCAN+rVV10": [-0.48, 0.89, 5.4, 6.8, 7.8], "optB88-vdW": [-0.11, 1.17, 2.4, 4.4, 5.7], "RPBE": [-0.34, 0.99, 4.4, 6.0, 7.1], "bonds_at_the_saddle": "C–H 1.52 Å", "log10_prefactor": 14.7}, {"step": "iPr-dad* → CH3CH(CH3)NCHCNCH(CH3)CH3* + H*", "values": "as above"}, {"step": "CH3CH(CH3)NCHCNCH(CH3)CH3* → CH3CH(CH3)NCHC* + CH3CH(CH3)N*", "rev-vdW-DF2": [0.5, 1.16, 1.2, 3.2, 4.7], "r²SCAN+rVV10": [0.54, 1.31, -0.4, 2.0, 3.6], "optB88-vdW": [0.47, 1.13, 1.5, 3.5, 4.9], "RPBE": [0.42, 1.2, 0.7, 2.9, 4.4], "bonds_at_the_saddle": "N–C 2.16 Å", "log10_prefactor": 13.4}, {"step": "CH3CH(CH3)NCHC* → CH3C(CH3)NCHC* + H*", "rev-vdW-DF2": [0.41, 1.24, 1.4, 3.3, 4.7], "r²SCAN+rVV10": [0.36, 1.25, 1.2, 3.2, 4.6], "optB88-vdW": [0.46, 1.32, 0.4, 2.6, 4.1], "RPBE": [0.38, 1.47, -1.2, 1.2, 3.0], "bonds_at_the_saddle": "C–H 1.57 Å", "log10_prefactor": 14.2}, {"step": "CH3C(CH3)NCHC* → CH3C(CH2)NCHC* + H*", "rev-vdW-DF2": [0.25, 0.8, 5.9, 7.1, 7.9], "r²SCAN+rVV10": [0.01, 0.78, 6.0, 7.2, 8.0], "optB88-vdW": [0.37, 0.85, 5.3, 6.6, 7.5], "RPBE": [0.56, 0.94, 4.3, 5.8, 6.8], "bonds_at_the_saddle": "C–H 1.59 Å", "log10_prefactor": 14.1}, {"step": "CH3C(CH2)NCHC* → CH3C(CH)NCHC* + H*", "rev-vdW-DF2": [-0.42, 0.23, 11.7, 11.9, 12.1], "r²SCAN+rVV10": [-0.43, 0.24, 11.5, 11.8, 12.0], "optB88-vdW": [-0.42, 0.25, 11.4, 11.7, 12.0], "RPBE": [-0.44, 0.24, 11.5, 11.8, 12.1], "bonds_at_the_saddle": "C–H 1.67 Å", "log10_prefactor": 13.9}, {"step": "CH3C(CH)NCHC* → CH3C(CH)N* + CHC*", "rev-vdW-DF2": [0.23, 1.45, -0.5, 2.1, 3.9], "r²SCAN+rVV10": [0.05, 1.47, -0.8, 1.9, 3.8], "optB88-vdW": [0.22, 1.35, 0.5, 3.0, 4.7], "RPBE": [0.27, 1.32, 0.8, 3.2, 4.9], "bonds_at_the_saddle": "C–N 2.53 Å", "log10_prefactor": 14.8}, {"step": "CH3CH(CH3)N* → CH3C(CH3)N* + H*", "rev-vdW-DF2": [-0.53, 0.48, 9.1, 9.7, 10.2], "r²SCAN+rVV10": [-0.72, 0.43, 9.5, 10.1, 10.5], "optB88-vdW": [-0.49, 0.52, 8.6, 9.4, 9.9], "RPBE": [-0.58, 0.59, 7.8, 8.7, 9.3], "bonds_at_the_saddle": "C–H 1.53 Å", "log10_prefactor": 13.9}, {"step": "CH3C(CH3)N* → CH3C(CH2)N* + H*", "rev-vdW-DF2": [-0.02, 1.45, -1.8, 0.6, 2.4], "r²SCAN+rVV10": [-0.17, 1.44, -1.6, 0.8, 2.5], "optB88-vdW": [0.05, 1.54, -2.7, -0.2, 1.7], "RPBE": [0.2, 1.67, -4.1, -1.3, 0.7], "bonds_at_the_saddle": "C–H 1.62 Å", "log10_prefactor": 13.4}, {"step": "CH3C(CH2)N* → CH3CN* + CH2*", "rev-vdW-DF2": [0.79, 1.59, -3.4, -0.5, 1.5], "r²SCAN+rVV10": [0.73, 1.54, -2.8, 0.0, 1.9], "optB88-vdW": [0.82, 1.67, -4.2, -1.2, 1.0], "RPBE": [0.84, 1.7, -4.5, -1.4, 0.7], "bonds_at_the_saddle": "C–C 2.05 Å", "log10_prefactor": 13.5}, {"step": "CH3C(CH)N* → CH2C(CH)N* + H*", "rev-vdW-DF2": [0.36, 1.16, 1.7, 3.6, 4.9], "r²SCAN+rVV10": [0.3, 1.18, 1.5, 3.4, 4.7], "optB88-vdW": [0.44, 1.23, 0.9, 2.9, 4.3], "RPBE": [0.53, 1.32, 0.1, 2.2, 3.7], "bonds_at_the_saddle": "C–H 1.73 Å", "log10_prefactor": 13.8}, {"step": "CH2C(CH)N* → CHC(CH)N* + H*", "rev-vdW-DF2": [0.56, 1.05, 3.7, 5.4, 6.6], "r²SCAN+rVV10": [0.43, 0.95, 4.7, 6.2, 7.3], "optB88-vdW": [0.64, 1.17, 2.4, 4.3, 5.7], "RPBE": [0.63, 1.15, 2.6, 4.5, 5.8], "bonds_at_the_saddle": "C–H 1.75 Å", "log10_prefactor": 14.6}, {"step": "CHC(CH)N* → CHCCH* + N*", "rev-vdW-DF2": [1.11, 1.75, -4.5, -1.3, 1.0], "r²SCAN+rVV10": [0.98, 1.79, -4.9, -1.7, 0.7], "optB88-vdW": [1.02, 1.62, -3.1, -0.2, 1.9], "RPBE": [1.17, 1.82, -5.3, -1.9, 0.4], "bonds_at_the_saddle": "C–N 2.06 Å", "log10_prefactor": 14.1}, {"step": "CHCCH* + H* → CH2CCH*", "rev-vdW-DF2": [-0.45, 0.89, 3.3, 4.9, 6.0], "r²SCAN+rVV10": [-0.26, 1.1, 1.0, 3.0, 4.4], "optB88-vdW": [-0.5, 0.96, 2.5, 4.2, 5.5], "RPBE": [-0.41, 0.96, 2.5, 4.3, 5.5], "bonds_at_the_saddle": "C–H 1.61 Å", "log10_prefactor": 12.7}, {"step": "CH2CCH* + H* → CH3CCH*", "rev-vdW-DF2": [-0.61, 0.85, 4.8, 6.3, 7.4], "r²SCAN+rVV10": [-0.57, 0.95, 3.7, 5.5, 6.7], "optB88-vdW": [-0.66, 0.81, 5.1, 6.6, 7.7], "RPBE": [-0.72, 0.86, 4.7, 6.2, 7.4], "bonds_at_the_saddle": "C–H 1.94 Å", "log10_prefactor": 13.8}, {"step": "CH3CCH* → CH3CCH(g)", "rev-vdW-DF2": [2.36, 2.36, -6.4, -2.2, 0.7], "r²SCAN+rVV10": [2.69, 2.69, -9.9, -5.1, -1.7], "optB88-vdW": [2.28, 2.28, -5.6, -1.5, 1.4], "RPBE": [1.51, 1.51, 2.7, 5.3, 7.1], "log10_prefactor": 18.6}, {"step": "CH3CN* → CH3CN(g)", "rev-vdW-DF2": [1.25, 1.25, 4.6, 6.8, 8.3], "r²SCAN+rVV10": [1.5, 1.5, 1.8, 4.5, 6.4], "optB88-vdW": [1.18, 1.18, 5.3, 7.3, 8.8], "RPBE": [0.4, 0.4, 13.0, 13.1, 13.1], "log10_prefactor": 17.7}, {"step": "CHC* + H* → C2H2*", "rev-vdW-DF2": [-0.89, 0.84, 4.1, 5.7, 6.7], "r²SCAN+rVV10": [-0.87, 0.99, 2.5, 4.3, 5.6], "optB88-vdW": [-0.92, 0.82, 4.3, 5.8, 6.9], "RPBE": [-0.88, 0.91, 3.4, 5.0, 6.2], "bonds_at_the_saddle": "C–H 1.81 Å", "log10_prefactor": 13.0}, {"step": "C2H2* → C2H2(g)", "rev-vdW-DF2": [2.49, 2.49, -8.4, -3.9, -0.8], "r²SCAN+rVV10": [2.83, 2.83, -12.0, -6.9, -3.3], "optB88-vdW": [2.39, 2.39, -7.4, -3.1, 0.0], "RPBE": [1.85, 1.85, -1.5, 1.7, 4.0], "log10_prefactor": 18.0}, {"step": "2 CH2* → C2H4*", "times": "1/2", "rev-vdW-DF2": [0.01, 0.72, 4.9, 6.3, 7.2], "r²SCAN+rVV10": [0.01, 0.73, 4.8, 6.1, 7.1], "optB88-vdW": [0.08, 0.73, 4.7, 6.1, 7.1], "RPBE": [-0.03, 0.72, 4.8, 6.2, 7.2], "bonds_at_the_saddle": "C–C 2.18 Å", "log10_prefactor": 12.5}, {"step": "C2H4* → C2H4(g)", "times": "1/2", "rev-vdW-DF2": [0.76, 0.76, 9.4, 10.7, 11.6], "r²SCAN+rVV10": [1.09, 1.09, 5.9, 7.8, 9.1], "optB88-vdW": [0.63, 0.63, 10.8, 11.9, 12.6], "RPBE": [0.1, 0.1, 13.0, 13.1, 13.1], "log10_prefactor": 17.4}, {"step": "2 H* → H2*", "times": "3", "values": "as above"}, {"step": "H2* → H2(g)", "times": "3", "values": "as above"}]}, "by_thermodynamics": {"about": "Each reactant's most favourable overall reaction by itself or with the film, whatever its rate, among the calculated solids and this network's gases, by rev-vdW-DF2's free energy at 300 °C.", "Co(iPr-dad)2": {"reaction": "20 CoSi2(s) + Co(iPr-dad)2(g) → Si3N4(s) + 21 CoSi(s) + 16 SiC(s) + 16 H2(g)", "electronic energy, and free energy at 200, 300 and 400 °C with each gas at 1 bar, in eV": {"rev-vdW-DF2": [-11.23, -21.73, -23.21, -24.68], "r²SCAN+rVV10": [-10.96, -21.47, -22.94, -24.41], "optB88-vdW": [-12.04, -22.54, -24.02, -25.49], "RPBE": [-5.83, -16.33, -17.81, -19.28]}, "agreement": "The functionals agree on the sign at 300 °C, where they differ by up to 6.21 eV, or 28% of its mean size."}, "SiH3Cl": {"reaction": "SiH3Cl(g) → 3/4 Si(s) + 1/4 SiCl4(g) + 3/2 H2(g)", "electronic energy, and free energy at 200, 300 and 400 °C with each gas at 1 bar, in eV": {"rev-vdW-DF2": [-0.21, -0.53, -0.59, -0.65], "r²SCAN+rVV10": [-0.18, -0.5, -0.56, -0.62], "optB88-vdW": [-0.17, -0.5, -0.56, -0.62], "RPBE": [-0.01, -0.33, -0.39, -0.45]}, "agreement": "The functionals agree on the sign at 300 °C, where they differ by up to 0.20 eV, or 38% of its mean size."}}, "decomposition_in_the_gas": {"method": "Single points in Gaussian bases in our DFT code, on PBE0-D3(BJ) structures, for the single steps that a search with the learned potential OrbMol-v2 found likeliest. Saddles have transition-state theory's rates, and bonds that break without one a ceiling, from rejoining at every collision. The rates are for 10 Pa of the vapour in 100 Pa of N2, and are forward ones alone, so less is lost where the products rejoin. Surfaces, chains and routes of several steps aren't counted, and can be far faster. Against 5 measured rates of silanes' and aluminium alkyls' eliminations at high pressure, the rates were off by a mean factor of 18.1 in ωB97M-V, 19.8 in PBE0-D3(BJ) and 86.0 in r²SCAN-D4. As free-energy barriers, in ωB97M-V, 8 differences between them of over 0.2 eV (0.68 on average) were 29% off, and 100% had the right sign. So ωB97M-V missed our pass mark (tenfold, with differences under 50% off and 85% right in sign). No transition metal's rate was checked, nor the slowing at low pressure. These rates aren't in the simulation.", "Co(iPr-dad)2": {"fastest_at_400_°C": "Co(iPr-dad)2 → Co(CH3CH(CH3)NCHCHNCHCH3)(iPr-dad) + CH3", "doubts": ["The total lacks Co(iPr-dad)2 → Co(CH3CH(CH3)NCHCHNH)(iPr-dad) + CH3CHCH2, which has no rate but may be faster."], "log10 of a ceiling on the calculated channels' forward rate per second at 200, 300 and 400 °C": {"ωB97M-V": [-4.6, -0.4, 2.6], "PBE0-D3(BJ)": [-3.8, 0.3, 3.2], "r²SCAN-D4": [-2.3, 1.6, 4.3], "ωB97M(2)": [-4.8, -0.5, 2.5]}}, "SiH3Cl": {"fastest_at_400_°C": "SiH3Cl → SiHCl + H2", "log10 of the calculated channels' forward rate per second at 200, 300 and 400 °C": {"ωB97M-V": [-16.1, -11.2, -7.7], "PBE0-D3(BJ)": [-14.9, -10.2, -6.9], "r²SCAN-D4": [-14.4, -9.8, -6.6], "ωB97M(2)": [-17.2, -12.1, -8.5], "CCSD(T)": [-16.5, -11.5, -8.0]}}}}, "simulated_growth": {"about": "Simulated every 25 °C. Growth is the metal's atoms a nm² in the last cycle, and counts from 0.15. It's unlimited, as in chemical vapour deposition, if it's over 30 or if a dose of the precursor by itself still deposits over a quarter as much after 200 to 1,900 s of it, on the shared steps, which lack any traps or routes that this cycle's add. That deposit may then still be changing, by tenfold or more. What one reactant deposits otherwise is named at about that share, and etching is a net loss of the metal. Such rates assume an endless supply of gas. Self-limited growth needn't be saturated, since the cycle may clear the residues that stop a reactant by itself. A window is where growth is self-limited, the metal's share of the deposit is within 9 at.% of the film's, the precursor doesn't go on depositing with its residues, and no foreign solid is named. One is named only if it's favoured at the end of every dose (in unlimited growth, of the precursor's), among the elements and the incomplete set of compounds, nearly all binary, that were calculated. The face also has to hold over one atom a nm² of each of its foreign elements, even if only in whole ligands, so a solid may be favoured within a window too. Of several, the one that gains most for each of its atoms is named, though another may be more stable. All four functionals put every checked deposition from a halide, a carbonyl or RuO4 too far uphill, by about half of its enthalpy's mean size, so a lack of growth, or etching, may be false even where they agree.", "doubt": "Any metal from the precursor by itself grows at this compound face's rates, though it would soon cover the face, so such growth may be false. The precursor's carbon has no sink in the model's main runs, so any that stays shuts the face, and limits the growth by assumption. A lack of deposition by the precursor alone, or a window's upper end, is therefore no sign that it's stable. In the other limit, if its carbon can also become graphite with no barrier, which may be too easy, the precursor alone still stops up to 650 °C in rev-vdW-DF2. Other residues, or fragments that don't reach bare C, can still shut the face, so that is no sign of stability either.", "rev-vdW-DF2": {"outcomes": {"50 °C": "no growth of CoSi2", "75 °C": "no growth of CoSi2, with solid C favoured", "100 °C": "no growth of CoSi2", "125 to 175 °C": "no growth of CoSi2, with solid C favoured", "200 to 575 °C": "no growth of CoSi2, with solid Si3N4 favoured", "600 to 650 °C": "no growth of CoSi2, with solid C favoured"}, "°C": [100, 150, 200, 250, 300, 350, 400], "Co in a cycle": [0, 0, 0, 0, 0, 0, 0], "Si in a cycle": [0, 0, 0, 0, 0, 0, 0], "Co from the precursor alone, with no sink for its carbon": [0, 0, 0, 0, 0, 0, 0], "Co from the precursor alone, if its residues can form solids, and its carbon graphite, with no barrier": [0, 0, 0, 0, 0, 0, 0], "C left in broken ligands by its first dose": [13, 15, 15, 14, 11, 11, 12], "at_400_°C_where_the_cycles_give_no_growth": {"left_on_each_nm2": {"Si*": 16, "Co(CH3CH(CH3)NCHCNCH(CH3)CH3)*": 1.6, "N*": 1.5}, "most_limiting_step": "Co(iPr-dad)* → Co* + iPr-dad*, in the dose and purge of SiH3Cl. Its barrier on the bare face is 1.36 eV. Made ten times faster both ways, it raises the growth a few cycles later from 1e-05 to 0.00036, the most of 2 tried that pile up no residue. Over the last 20 of 200 more cycles the mean growth is 0.00057 with that haste, and 8.6e-06 without. It makes a bare adatom, which real growth may not need."}}, "r²SCAN+rVV10": {"outcomes": {"50 °C": "no growth of CoSi2", "75 to 125 °C": "no growth of CoSi2, with solid C favoured", "150 to 175 °C": "no growth of CoSi2, with solid SiC favoured", "200 to 550 °C": "no growth of CoSi2, with solid Si3N4 favoured", "575 to 650 °C": "no growth of CoSi2, with solid SiC favoured"}, "°C": [100, 150, 200, 250, 300, 350, 400], "Co in a cycle": [0, 0, 0, 0, 0, 0, 0], "Si in a cycle": [0, 0, 0, 0, 0, 0, 0], "Co from the precursor alone, with no sink for its carbon": [0, 0, 0, 0, 0, 0, 0], "Co from the precursor alone, if its residues can form solids, and its carbon graphite, with no barrier": [0, 0, 0, 0, 0, 0, 0], "C left in broken ligands by its first dose": [13, 13, 15, 14, 12, 12, 12], "at_400_°C_where_the_cycles_give_no_growth": {"left_on_each_nm2": {"Si*": 16, "Co(CH3CH(CH3)NCHCNCH(CH3)CH3)*": 1.5, "N*": 1.5}, "most_limiting_step": "The face is still slowly filling with C and N, of which the doses remove less than they bring."}}, "optB88-vdW": {"outcomes": {"50 to 75 °C": "no growth of CoSi2", "100 to 150 °C": "no growth of CoSi2, with solid SiC favoured", "175 to 525 °C": "no growth of CoSi2, with solid Si3N4 favoured", "550 to 625 °C": "unlimited growth, with solid Si3N4 favoured", "650 °C": "unlimited growth, with solid C favoured"}, "°C": [100, 150, 200, 250, 300, 350, 400], "Co in a cycle": [0, 0, 0, 0, 0, 0, 0.007], "Si in a cycle": [0, 0, 0, 0, 0, 0, 0.014], "Co from the precursor alone, with no sink for its carbon": [0, 0, 0, 0, 0, 0, 0], "Co from the precursor alone, if its residues can form solids, and its carbon graphite, with no barrier": [0, 0, 0, 0, 0, 0, 0], "still_changing_in_the_last_cycle": "450 to 500 °C", "C left in broken ligands by its first dose": [12, 14, 15, 14, 13, 9.8, 12], "at_400_°C_where_the_cycles_give_no_growth": {"left_on_each_nm2": {"Si*": 16, "N*": 2.9, "Co(CH3CH(CH3)NCHCNCH(CH3)CH3)*": 1.4}, "most_limiting_step": "The face is still slowly filling with N, of which the doses remove less than they bring."}}, "RPBE": {"outcomes": {"50 to 650 °C": "no growth of CoSi2"}, "°C": [100, 150, 200, 250, 300, 350, 400], "Co in a cycle": [0, 0, 0, 0, 0, 0, 0], "Si in a cycle": [0, 0, 0, 0, 0.029, 0, 0], "Co from the precursor alone, with no sink for its carbon": [0, 0, 0, 0, 0, 0, 0], "Co from the precursor alone, if its residues can form solids, and its carbon graphite, with no barrier": [0, 0, 0, 0, 0, 0, 0], "still_changing_in_the_last_cycle": "300 to 350 °C", "C left in broken ligands by its first dose": [0, 0, 0, 0, 0, 0, 0], "at_400_°C_where_the_cycles_give_no_growth": {"left_on_each_nm2": {"Si*": 16}}}, "rev-vdW-DF2, if every adsorbate crowds every other": {"50 to 100 °C": "no growth of CoSi2", "125 to 200 °C": "no growth of CoSi2, with solid C favoured", "225 to 325 °C": "no growth of CoSi2, with solid Si3N4 favoured", "350 °C": "no growth of CoSi2, with solid C favoured", "375 to 650 °C": "no growth of CoSi2"}, "rev-vdW-DF2, if a metal atom can join or leave the film with one halogen, as at a kink": {"50 °C": "no growth of CoSi2", "75 °C": "no growth of CoSi2, with solid C favoured", "100 °C": "no growth of CoSi2", "125 to 175 °C": "no growth of CoSi2, with solid C favoured", "200 to 575 °C": "no growth of CoSi2, with solid Si3N4 favoured", "600 to 650 °C": "no growth of CoSi2, with solid C favoured"}}, "one_simulated_cycle": {"about": "Cycle 100 of rev-vdW-DF2's simulation at 400 °C, on each nm². Only the largest amounts are given.", "doses": [{"dose": "Co(iPr-dad)2", "gases_given_off_less_taken_up": {}, "left_after_its_purge": {"Si*": 16, "Co(CH3CH(CH3)NCHCNCH(CH3)CH3)*": 1.6, "N*": 1.5}, "change_in_solids": {}}, {"dose": "SiH3Cl", "gases_given_off_less_taken_up": {}, "left_after_its_purge": {"Si*": 16, "Co(CH3CH(CH3)NCHCNCH(CH3)CH3)*": 1.6, "N*": 1.5}, "change_in_solids": {}}]}, "simulated_window_up_to_400_°C": {"rev-vdW-DF2": "none", "r²SCAN+rVV10": "none", "optB88-vdW": "none", "RPBE": "none", "agreement": "No functional has one.", "rev-vdW-DF2, if every adsorbate crowds every other": "none", "rev-vdW-DF2, if the steps whose tops weren't found have no barrier": "none", "rev-vdW-DF2, if a metal atom can join or leave the film with one halogen, as at a kink": "none"}}